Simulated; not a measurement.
{"formula": "Ni4Pt3", "space_group": "I4/mmm", "property": "magnetic moments under pressure", "method": {"name": "r²SCAN, from cells of slightly less and more volume with the shape and atoms relaxed, at 0 K", "program": "dft", "known_error": "In our tests of r²SCAN on three strongly magnetic metals, the net moment's fall with pressure was within 12% of the measured one in two of them, but three times too small in YFe₂, and in 29 crystals whose d ln m/d ln V was 1 or more, another meta-GGA found no magnetic order in half, and typically differed by a factor of two in the rest."}, "notes": ["The values leave out spin–orbit coupling.", "The remaining notes are on the crystal's structure and ground state.", "r²SCAN can give a metal moments that are too large, or that the real one lacks, and can choose the wrong order."], "caution": "The crystal's structure or ground state is in some doubt; see the notes after the results.", "structure": {"cell": {"a": 2.697, "c": 24.522}, "sites": [["Ni", "4e", 0, 0, 0.1348], ["Ni", "4e", 0, 0, 0.4265], ["Pt", "2a", 0, 0, 0], ["Pt", "4e", 0, 0, 0.293]], "relaxed_in": "r²SCAN", "starting_structure": "a calculated one from the Alexandria database"}, "values": {"log_moment_slope_with_log_volume": 1.07, "hydrostatic_bulk_modulus_GPa": 230}, "ground_state": {"method": "r²SCAN", "program": "dft", "energy_above_hull_meV_per_atom": 59, "magnetic_order": "ferromagnetic", "kind_of_order_is_decided_in_this_method": false}, "notes_on_the_results": {"notes": ["With 2% less and more volume (steps of 0.02 in ln V), and the shape and atoms relaxed, in the same magnetic order, the pressure changes by +4.83 and −4.35 GPa, which is a bulk modulus of 230 GPa. Each 1% of volume changes a by 0.24% and c by 0.51%.", "The integral of the spin density's size, which is 0.66 μB per atom, changes by −2.07% when squeezed and by +2.22% when stretched, so d ln m/d ln V is 1.07. The net moment changes by −0.070 and +0.076 μB per formula unit.", "The remaining notes are on the crystal's structure and ground state.", "Another structure of this formula, one from Alexandria in space group Immm, lies 53 meV per atom below the crystal.", "The magnetic order is undecided, since the lowest states are too close to rank with confidence."]}, "run_times": {"this_property": ["r²SCAN relaxation in a fixed cell, 7 runs (7 atoms, 968 k-points, spin-polarised): from 10 s (2 steps) to 33 s (3 steps) on 16 vCPUs, summing to 2.1 min."]}}